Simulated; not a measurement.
{"formula": "BiIn2SnSe4", "space_group": "P2/m", "property": "optical response and colour of a metal", "method": {"name": "r²SCAN+rVV10", "program": "dft", "known_error": "In our tests on 21 metals, its reflectance near 633 nm missed the measured one by 4 percentage points in the median, but by 19 to 28 in copper, TiN and AuAl₂, and in an earlier test by 38 in VN."}, "notes": ["The spectrum is that of independent particles, without local fields or spin–orbit coupling. The free electrons' damping isn't calculated, but taken as 0.1 eV. The transitions between bands are smeared by 0.1 eV, and their lifetimes, which would smooth peaks and dips, are left out.", "A reflectance is a flat surface's at normal incidence, and the colour is that of its mirror reflection in daylight. They and ε are means over polarisations. The film is free-standing and has that mean ε, and the sunlight is AM1.5G. The sphere is far smaller than the wavelength, and a value for a range is a mean over photon energy. The dip is the lowest clear local minimum from 390 to 750 nm, and its place is only rough.", "The lowest plasmon is taken as the first energy at which ε₁ rises through zero with an ε₂ under 2, or under 5 if that zero is sharp. The strongest peak of energy loss can lie far higher. Over 8 eV ε₁ often grazes zero, so the plasmon can be many eV wide, and another zero could have counted. Its energy hasn't been tested against measurement."], "values": {"unscreened_plasma_energy_of_free_electrons_eV": 3.75, "least_unscreened_plasma_energy_over_polarisations_eV": 3.48, "polarisation_of_plasmon_and_onset": "in the direction in which the crystal conducts best", "lowest_plasmon_eV": 14.98, "interband_onset_eV": null, "reflectance_percent": {"450 nm": 57, "550 nm": 55, "633 nm": 57, "650 nm": 58}, "permittivity_at_633_nm": {"ε1": -0.02, "ε2": 25}, "dip_in_reflectance": {"wavelength_nm": 410, "reflectance_percent": 51}, "interband_ε2": {"0.5 eV": 26, "0.75 eV": 18, "1 eV": 17, "1.25 eV": 22, "1.5 eV": 29, "2 eV": 24, "3 eV": 15, "5 eV": 4.5}, "plasmonic_quality_−ε1/ε2_at_633_nm": 0.0, "colour_CIELAB": {"L*": 80, "a*": 0, "b*": 0, "C*": 0}, "sunlight_absorbed_by_an_opaque_piece_percent": 44, "daylight_through_a_10_nm_film_percent": 19, "width_of_hyperbolic_range_eV": 0.0, "absorption_of_a_small_sphere_in_water_um2_per_um3": {"400 to 700 nm": 13, "700 to 1350 nm": 3.8}, "mean_interband_ε2_from_800_to_2500_nm": 21}, "structure": {"cell": {"a": 7.31, "b": 4.206, "c": 7.362, "beta": 109.23}, "sites": [["Bi", "1a", 0, 0, 0], ["In", "1f", 0, 0.5, 0.5], ["In", "1g", 0.5, 0, 0.5], ["Sn", "1e", 0.5, 0.5, 0], ["Se", "2m", 0.2492, 0, 0.7518], ["Se", "2n", 0.2471, 0.5, 0.2464]], "relaxed_in": "r²SCAN+rVV10", "starting_structure": "a calculated one from the Alexandria database"}, "ground_state": {"method": "r²SCAN+rVV10", "program": "dft", "energy_above_hull_meV_per_atom": 98, "magnetic_order": "none"}, "notes_on_the_results": {"notes": ["The free electrons' plasma energy is 3.75 eV (3.9 at 45° from a, 3.8 along b and 3.5 at 26° from c). The plasmon is given for light polarised in the direction in which the crystal conducts best. That polarisation's ε₁ first rises through zero at 0.78 eV, but with an ε₂ of 20 that is too damped to count as a plasmon. The lowest zero that is sharp, or has little loss, is the plasmon at 14.98 eV.", "Up to 8 eV, the mean ε₂ of the transitions between bands has local peaks of 34 at 1.7 eV and 5.3 at 7.7 eV. For light polarised in the direction in which the crystal conducts best, the ε₂ of the transitions between bands is already over 1 at 0.3 eV, the lowest energy that is looked at, so no onset is given. A clear window, in which it stays under 1 just above the plasmon, is looked for only where the plasmon lies under 5 eV.", "At 633 nm, by axis, ε is −0.38 + 24i along b, −0.19 + 24i at 35° from c and 0.51 + 28i at 55° from a. Depending on the polarisation, the reflectance runs from 57 to 59%, a contrast of 2 points.", "The absorption of a small sphere of it in water has no strong, clear peak between 0.5 and 5 eV, but rises to 115 μm² per μm³ by 5 eV. The sphere's plasmon needs ε₁ near −3.5 and a small ε₂.", "From 1.83 eV to 2.39 eV, ε₁ is negative for one polarisation and positive for another, and that is the widest of several such stretches. But to count as hyperbolic it has to be larger in size than ε₂ in both, and no such range is 0.05 eV wide. Within that stretch it comes nearest at 2.12 eV, where ε is −1.3 + 25i at 46° from c and 4.3 + 23i at 27° from a."]}, "run_times": {"this_property": ["r²SCAN+rVV10 single point with independent-particle optics (8 atoms, 250 k-points, 119 bands, k·p interpolation between the k-points): 34 s on 16 vCPUs (AMD EPYC)."]}}